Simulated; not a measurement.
{"formula": "Sr3ErRhO6", "space_group": "R-3c", "property": "electric field gradients and quadrupole couplings", "method": {"name": "r²SCAN", "program": "our DFT code", "known_error": "In our tests on 74 crystals, 83 quadrupole couplings of various elements lay typically 10% from the measured ones, and within 25% four times in five, though small ones can be far off."}, "notes": ["The gradients are for atoms at rest. Vzz is the tensor's principal value of largest size. A coupling is the size of eQVzz/h, for the isotope's tabulated quadrupole moment Q (Stone, IAEA, INDC(NDS)-0833, 2021).", "Any hyperfine field from the 4f moments of Er is left out.", "The remaining notes are on the crystal's structure and ground state.", "Er is calculated as trivalent, with its 4f electrons held in the core, so their moment and levels are left out. Its PAW file is pslibrary's, regenerated with an added f projector that was set by agreement with VASP.", "The gap in r²SCAN is usually too narrow, but the 4f levels that are left out, above all Pr's and Tb's, can really lie inside a wide gap, and make the real one narrower still."], "values": {"sites": {"Sr": {"Vzz_1e21_V_per_m2": 4.37, "asymmetry": 0.31, "isotope": "87Sr", "quadrupole_coupling_size_MHz": 32.2, "highest_NQR_line_MHz": 5.33}, "Er": {"Vzz_1e21_V_per_m2": null}, "Rh": {"Vzz_1e21_V_per_m2": 3.08, "asymmetry": 0.0}, "O": {"Vzz_1e21_V_per_m2": 7.95, "asymmetry": 0.15, "Vzz_axis": "towards a neighbouring Rh", "isotope": "17O", "quadrupole_coupling_size_MHz": 4.92, "highest_NQR_line_MHz": 1.47}}}, "structure": {"cell": {"a": 9.762, "c": 11.264}, "sites": [["Sr", "18e", 0.3694, 0, 0.25], ["Er", "6a", 0, 0, 0.25], ["Rh", "6b", 0, 0, 0], ["O", "36f", 0.022, 0.1778, 0.3863]], "relaxed_in": "r²SCAN", "starting_structure": "a calculated one from the Materials Project"}, "ground_state": {"method": "r²SCAN", "program": "our DFT code", "energy_above_hull_meV_per_atom": 0, "magnetic_order_without_4f_moments": "none"}, "notes_on_the_results": {"notes": ["In 10²¹ V/m², Vzz comes out as −33.2 (asymmetry 0.00) at Er. That isn't given as a value, since the 4f electrons are frozen as a round shell, which leaves out their own gradient.", "By Löwdin's projections, O's p orbital along the axis of Vzz holds 1.53 electrons, and the two across it 1.72 each on average. These counts move charge from anions to cations, so they compare only between sites with like neighbours, and to about 0.03 electron. In our tests an imbalance of under 0.2 electron followed the gradient poorly."]}, "run_times": {"this_property": ["Our DFT code, r²SCAN single point with electric field gradients (22 atoms, 128 k-points): 31 s on 4 vCPUs (AMD EPYC).", "Our DFT code, r²SCAN single point (22 atoms, 128 k-points): 28 s on 4 vCPUs (AMD EPYC).", "Together these used 3.9 vCPU-minutes."]}}